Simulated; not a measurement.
{"formula": "Sr4N2S", "space_group": "Cmcm", "property": "refractive index and optical absorption", "method": {"name": "r²SCAN by independent particles, moved to HSE06's gap, without excitons, local fields, phonons or spin–orbit coupling", "program": "dft", "known_error": "In our tests on 54 crystals with direct gaps over 1.2 eV, it missed the refractive index measured below the gap by 3% on average, while Abbe numbers were about a quarter too high, and absorption near the edge was often only half the measured."}, "notes": ["The onsets share the error of HSE06's gap. In our tests on 150 semiconductors to which it gave 1 to 4 eV, HSE06 missed the measured gap by 0.3 eV on average, and was up to about 1 eV too narrow in ionic ones."], "values": {"refractive_index_at_long_wavelengths": 2.38, "electronic_permittivity": 5.69, "refractive_index_at_589_nm": 2.8, "refractive_index_at_589_nm_by_polarisation": {"along a": 2.58, "along b": 2.77, "along c": 3.03}, "birefringence_at_long_wavelengths": 0.134, "birefringence_at_589_nm": 0.453, "abbe_number": null, "onset_of_direct_absorption_at_1_per_μm_eV": 1.66, "onset_above_band_gap_eV": 0.33, "onset_of_direct_absorption_at_10_per_μm_eV": 2.24, "direct_absorption_at_589_nm_per_μm": 5.3, "efficiency_of_an_ideal_solar_cell_0.5_μm_thick_by_direct_absorption_percent": 21.8}, "structure": {"cell": {"a": 3.93, "b": 12.969, "c": 12.75}, "sites": [["Sr", "4a", 0, 0, 0], ["Sr", "4c", 0, 0.4435, 0.25], ["Sr", "8f", 0, 0.2666, 0.6059], ["N", "8f", 0, 0.3625, 0.0683], ["S", "4c", 0, 0.1082, 0.25]], "relaxed_in": "r²SCAN", "starting_structure": "a calculated one from the Alexandria database"}, "ground_state": {"method": "r²SCAN", "program": "dft", "energy_above_hull_meV_per_atom": 28, "magnetic_order": "none"}, "notes_on_the_results": {"notes": ["Every transition is moved up by 0.46 eV, which makes the least direct gap 1.57 eV, as in HSE06. The band gap in HSE06 is 1.32 eV, and without phonons nothing is absorbed between the two.", "The transition across r²SCAN's least direct gap, at Γ, is weak: its Kane energy 2|p|²/m is 0.71 eV, as a mean over polarisations (2.1 along a, 0.00 along b and 0.00 along c). The first transition at that point whose mean Kane energy is 1 eV or more lies 0.58 eV higher.", "Some polarisation reaches 1 per μm at 1.58 eV, and at 1.94 eV all of them do, a spread of 0.36 eV. By axis, it is first reached at 1.58 eV along a, 1.94 eV along b and 1.84 eV along c.", "Up to 9 eV, the mean ε₂, smoothed, has peaks of 5.7 at 3.4 eV, 4.7 at 5.5 eV, 5.1 at 7.2 eV and 4.7 at 8.5 eV.", "Light of 589 nm lies above the direct gap, so the index there is the real part of a complex one, which we haven't tested and which can change fast with the wavelength. The mean index doesn't rise from 656 nm to 486, where it is 2.72 and 2.64, so it has no Abbe number.", "Sunlight (AM1.5G) offers 35.4 mA/cm² above the band gap of 1.32 eV, of which a film 500 nm thick on a mirror, with no reflection at its front, absorbs 23.3 by direct transitions. With only the radiative loss of a perfect absorber with that gap, a film's efficiency would be 21.8%.", "The remaining notes are on the crystal's structure and ground state.", "At its size, the gap in r²SCAN is typically 20 to 40% too narrow, by our tests, and can be under half the real one."]}, "run_times": {"this_property": ["HSE06 single point with band energies (14 atoms, 81 k-points, bands at 6 k-points): 32 s on 16 vCPUs (AMD EPYC).", "r²SCAN single point with independent-particle optics, 2 runs (14 atoms, 96 k-points): 29 s (1 k-point for the optics, 61 empty bands) and 6.3 min (101 empty bands) on 4 vCPUs (AMD EPYC).", "Together these used 36 vCPU-minutes."]}}